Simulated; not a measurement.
{"formula": "K8AlSb4", "space_group": "Fd-3m", "property": "Mössbauer parameters", "of": {"nucleus": "121Sb"}, "method": {"name": "r²SCAN+rVV10", "program": "dft", "known_error": "In our tests its isomer shifts missed 16 measured ones by 0.5 mm/s on average, and its quadrupole couplings missed 83 measured ones of various elements, three of them Sb's, by 10% in the median."}, "notes": ["The parameters are for atoms at rest. Velocities are for the γ ray of 37.13 keV. The coupling is eQVzz, for the ground level's tabulated quadrupole moment Q of −543 mb (Stone, IAEA, INDC(NDS)-0833, 2021).", "The hyperfine field rests on the calculated magnetic order, leaves out its orbital and dipolar parts, and isn't given as a value. At Sb in Pd₂MnSb it was 15% too large (Phys. Rev. C 13, OSTI 7362589).", "The isomer shift is against InSb, from the density at the nucleus by a straight line that is fitted to the measured shifts of 16 sites. In our tests that line put InSb itself at +0.47 mm/s, and not at zero. How well it ranks similar crystals hasn't been tested.", "Spin–orbit coupling is left out, which can move the gradients at and beside Sb. In our tests it moved some heavy elements' by next to nothing, and Bi's in Bi₂Se₃ by over half.", "The gradients are those of the magnetic state, whose order, uneven filling of the orbitals or slight distortion can give a site a gradient or an asymmetry that the structure's symmetry forbids."], "caution": "The crystal's structure or ground state is in some doubt; see the notes after the results.", "structure": {"origin_choice": 2, "cell": {"a": 16.068}, "sites": [["K", "16c", 0, 0, 0], ["K", "48f", 0.4025, 0.125, 0.125], ["Al", "8a", 0.125, 0.125, 0.125], ["Sb", "32e", 0.2252, 0.2252, 0.2252]], "relaxed_in": "r²SCAN+rVV10", "starting_structure": "a guess, made by putting other elements into another crystal's structure, and relaxing or resizing it with learned potentials"}, "values": {"sites": {"Sb": {"isomer_shift_mm_per_s": 0.77, "quadrupole_coupling_mm_per_s": -7.36, "Vzz_1e21_V_per_m2": 16.8, "asymmetry": 0, "Vzz_axis": "along ⟨111⟩ (towards a neighbouring Al)", "contact_hyperfine_field_T": null}}}, "ground_state": {"method": "r²SCAN+rVV10", "program": "dft", "energy_above_hull_meV_per_atom": 29, "magnetic_order": "ferromagnetic", "kind_of_order_is_decided_in_this_method": false}, "notes_on_the_results": {"notes": ["At Sb the calculation gives a contact hyperfine field of −1.4 T, counted as positive along the crystal's net spin moment.", "By Löwdin's projections, Sb's valence shell holds 1.69 s and 4.44 p electrons, of which the p orbital along the axis of Vzz holds 1.27 electrons, and the two across it 1.58 each on average. These counts move charge from anions to cations, so they compare only between sites with like neighbours, and to about 0.03 electron. In our tests such counts followed large changes of a gradient, but not always those of about 10%. In a few test crystals an s electron was worth about −19 mm/s of shift, and a p electron +1.", "The remaining notes are on the crystal's structure and ground state.", "The magnetic order is undecided, since a rougher run with opposed spins, which are slight within the atomic spheres, ended near or below parallel spins and wasn't followed up. DFT often gives a metal weak moments that the real one lacks, so this one's may not be real.", "The ground state's Fermi level lies less than 0.1 eV below a gap of about 0.6 eV, with 2 holes between them for every 26 atoms.", "The moments vanish in a run with spin–orbit coupling, so the magnetic order that is given may exist only without it."]}, "run_times": {"this_property": ["r²SCAN+rVV10 single point with electric field gradients, 2 runs (26 atoms, spin-polarised): 59 s (5×5×5 k-mesh) and 66 s (4×4×4 k-mesh) on 16 vCPUs (Intel Xeon).", "r²SCAN+rVV10 single point (26 atoms, 5×5×5 k-mesh, spin-polarised): 1.7 min on 16 vCPUs (Intel Xeon).", "Together these used 61 vCPU-minutes."]}}